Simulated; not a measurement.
{"formula": "Y2Mo2O7", "space_group": "I4_1/a", "property": "quasiparticle band gap", "method": {"name": "G₀W₀ from HSE06, without phonons or spin–orbit coupling, but for the values that name the coupling", "program": "VASP 6.6.1", "known_error": "We have no test on such magnets, and in our tests on 15 magnetic insulators of 3d metals, G₀W₀ from HSE06 was within 0.45 eV of the measured gap, mostly an optical one, in five of divalent manganese, and 0.8 to 1.8 eV too wide in the others, but in one more, which r²SCAN leaves nearly without a gap, it was 1.1 eV too narrow."}, "notes": ["The d orbitals of Mo are filled as in the ground state, but neither HSE06 nor G₀W₀ has a U.", "The least direct gap is taken within one spin.", "VASP gives the quasiparticle levels, in the ground state's magnetic order, and our own scripts extrapolate them in k-points and basis and interpolate them between k-points.", "Coordinates of k are in the reciprocal axes of the conventional cell.", "The remaining notes are on the crystal's structure and ground state.", "The gap in r²SCAN+U may be too narrow, but a U on Mo or W can also open a gap in a crystal that is really a metal.", "r²SCAN+U can choose the wrong magnetic order, or give one to a crystal that really has none.", "With a U, an order of the d orbitals can distort a crystal far more than it really does."], "caution": "Some of these results are doubtful; see the notes after them.", "values": {"band_gap_eV": 1.26, "gap_type": "indirect", "valence_top_at": "near k = (0.72, 0.28, 0)", "conduction_bottom_at": "Γ", "least_direct_gap_eV": 1.69, "least_direct_gap_at": "Γ", "numerical_error_eV": 0.12, "band_gap_with_spin_orbit_eV": 1.25, "band_gap_in_HSE06_eV": 0.98, "distance_between_the_two_spins'_valence_tops_eV": 2.98, "distance_between_the_two_spins'_conduction_bottoms_eV": 0.76, "quasiparticle_weight_at_valence_top": 0.75, "quasiparticle_weight_at_conduction_bottom": 0.75}, "structure": {"origin_choice": 2, "cell": {"a": 7.288, "c": 10.278}, "sites": [["Y", "8c", 0, 0, 0], ["Mo", "8d", 0, 0, 0.5], ["O", "4a", 0, 0.25, 0.125], ["O", "8e", 0, 0.25, 0.4129], ["O", "16f", 0.2102, 0.0337, 0.6334]], "relaxed_in": "r²SCAN+U (U = 2.7 eV on Mo)", "starting_structure": "a measured one from the Crystallography Open Database"}, "ground_state": {"method": "r²SCAN+U", "program": "our DFT code", "energy_above_hull_meV_per_atom": 0, "band_gap_eV": 0.87, "magnetic_order": "ferromagnetic"}, "notes_on_the_results": {"notes": ["Both edges belong to the majority spin.", "The valence top of the majority spin lies 2.98 eV above the other spin's, and the conduction bottom of the majority spin lies 0.76 eV below the other spin's. The two bottoms lie 1.27 eV apart in r²SCAN+U and 0.90 eV apart in HSE06.", "By their charge within the atoms' spheres, at the nearest k-points that were calculated, the states at the top are 61% Mo d and 20% O p, and those at the bottom 66% Mo d and 12% O p. Those at the other spin's bottom are 68% Mo d. In these runs HSE06's own gap is 0.98 eV. The electrons' permittivity ε∞, in the RPA on HSE06's orbitals, is 5.1 on the finest mesh. The quasiparticles' weights Z are 0.75 at the top and 0.75 at the bottom.", "Convergence: meshes of 4 and 8 k-points, with the screening and the empty bands cut off at 100 eV, put the two edge states 1.15 eV apart. Extrapolating the mesh changes that by −0.01 eV, and extrapolating the basis by +0.12 eV. These steps are numerical, and only their sum is G₀W₀'s gap. The basis's effect was found by G₀W₀ from r²SCAN+U on a coarse mesh, with cutoffs of up to 320 eV, and carried to these states by a fit on their orbitals. The gap's numerical error is about ±0.12 eV, mostly from the basis. The error of the conduction bottoms' distance is about ±0.12 eV.", "With spin–orbit coupling and the spins along c, the gap is 1.25 eV and the two spins' conduction bottoms lie 0.77 eV apart. The shifts are those of like states in self-consistent r²SCAN+U, at the edges' k-points and others near them in energy. That run has a U of 4 eV, starts from the collinear filling of the d orbitals, and tries no other.", "HSE06 can hold up moments and open a false gap in a compound of a 4d or 5d metal that is really a metal, as many ruthenates and molybdates are.", "The remaining notes are on the crystal's structure and ground state.", "The crystal's relaxation began in space group Fd-3m with 22 atoms in the primitive cell, and didn't keep that symmetry.", "The gap depends on the magnetic order: on the k-points of the final runs in r²SCAN+U, an order with opposed spins at +9.6 meV per Mo has a gap about 0.3 eV wider than the given order's."]}, "run_times": {"this_property": ["VASP, G₀W₀@HSE06 quasiparticle energies with ground states in r²SCAN+U and HSE06 (22 atoms, 4 k-points, 704 bands, 100 eV screening cutoff, spin-polarised): 71 min on 16 vCPUs (AMD EPYC).", "VASP, G₀W₀@HSE06 quasiparticle energies with ground states in r²SCAN+U and HSE06 (22 atoms, 2×2×2 k-mesh, 704 bands, 100 eV screening cutoff, spin-polarised): 97 min on 32 vCPUs (AMD EPYC).", "VASP, G₀W₀@r²SCAN+U quasiparticle energies with their ground state (22 atoms, 1 k-point, 704 bands, 100 eV screening cutoff, spin-polarised): 9.1 min on 16 vCPUs (Intel Xeon).", "VASP, G₀W₀@r²SCAN+U quasiparticle energies with their ground state, 2 runs (22 atoms, 1 k-point, spin-polarised): 27 min (2,688 bands, 260 eV screening cutoff) and 35 min (3,648 bands, 320 eV screening cutoff) on 32 vCPUs.", "VASP, r²SCAN+U band energies with and without spin–orbit coupling, including their ground state (22 atoms, 1 k-point, spin-polarised): 28 min on 16 vCPUs (AMD EPYC).", "Together these used 113 vCPU-hours."]}}